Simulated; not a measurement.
{"formula": "CrAmTeO6", "space_group": "P-31c", "property": "electric field gradients and quadrupole couplings", "method": {"name": "r²SCAN+U (U = 1 eV on Cr)", "program": "dft", "known_error": "In our tests on 74 crystals, none a known magnet or with a U, 83 quadrupole couplings lay typically 10% from the measured ones, but small ones can be far off, and in four salts with nearly degenerate d orbitals Fe's Mössbauer splittings were mostly 1.6 to 3 times too large."}, "notes": ["The gradients are for atoms at rest. Vzz is the tensor's principal value of largest size. A coupling is the size of eQVzz/h, for the isotope's tabulated quadrupole moment Q (Stone, IAEA, INDC(NDS)-0833, 2021).", "Spin–orbit coupling is left out, which can move the gradients at and beside Am and Te. In our tests it moved some heavy elements' by next to nothing, and Bi's in Bi₂Se₃ by over half.", "The remaining notes are on the crystal's structure and ground state.", "Nearly all the compounds of Am from which the hull is built are copies of like elements' compounds, so a missing competing phase is likelier than usual.", "A partly filled 5f shell has several states in r²SCAN, and a calculation can end in one that is up to 0.1 eV per atom above the lowest, with another gap and another ranking of the magnetic orders. In our tests against measurement, r²SCAN bound trivalent americium too weakly, by about 0.8 eV for each Am atom, and tetravalent by 0.4. So it can make americium divalent where it really isn't.", "The ground state's moments on americium are the spins alone, without the orbital moments that spin–orbit coupling brings. In trivalent americium, the usual kind, the orbital moment cancels the spin, so americium may really have no moment.", "r²SCAN puts the filled 5f levels of americium too high and the empty ones too low, so the real gap may be much wider than r²SCAN's, as it was by 1.5 to 2 eV in our tests of three dioxides.", "With spin–orbit coupling a gap in r²SCAN+U is usually too narrow, so it needn't be nearer the real one than the gap without.", "r²SCAN+U can choose the wrong magnetic order, or give one to a crystal that really has none."], "caution": "The crystal's structure or ground state is in some doubt; see the notes after the results.", "structure": {"cell": {"a": 5.151, "c": 10.153}, "sites": [["Cr", "2c", "1/3", "2/3", 0.25], ["Am", "2b", 0, 0, 0], ["Te", "2d", "2/3", "1/3", 0.25], ["O", "12i", 0.0082, 0.3711, 0.644]], "relaxed_in": "r²SCAN+U (U = 1 eV on Cr)", "starting_structure": "a guess, made by putting other elements into another crystal's structure, with its cell estimated from like compounds, by learned potentials and a fit to DFT's volumes"}, "values": {"sites": {"Cr": {"Vzz_1e21_V_per_m2": 0.84, "asymmetry": 0.2, "isotope": "53Cr", "quadrupole_coupling_size_MHz": 3.03, "highest_NQR_line_MHz": 1.52}, "Am": {"Vzz_1e21_V_per_m2": null}, "Te": {"Vzz_1e21_V_per_m2": 3.23, "asymmetry": 0.6}, "O": {"Vzz_1e21_V_per_m2": 9.85, "asymmetry": 0.66, "Vzz_axis": "towards a neighbouring Te", "isotope": "17O", "quadrupole_coupling_size_MHz": 6.1, "highest_NQR_line_MHz": 1.71}}}, "ground_state": {"method": "r²SCAN+U", "program": "dft", "energy_above_hull_meV_per_atom": 0, "magnetic_order": "antiferromagnetic"}, "notes_on_the_results": {"notes": ["In 10²¹ V/m², Vzz comes out as −19.8 (asymmetry 0.75) at Am. That isn't given as a value, since the f shell may be partly filled, and this calculation can't be relied on for which of its orbitals are filled.", "By Löwdin's projections, O's p orbital along the axis of Vzz holds 1.51 electrons, and the two across it 1.76 each on average. These counts move charge from anions to cations, so they compare only between sites with like neighbours, and to about 0.03 electron. In our tests such counts followed large changes of a gradient, but not always those of about 10%.", "The gradients are those of the magnetic state, whose order, uneven filling of the orbitals or slight distortion can give a site a gradient or an asymmetry that the structure's symmetry forbids. Where it makes a site's atoms differ, the largest is given. Vzz runs from +9.40 to +9.85 at O. An NQR line leaves out the hyperfine field of that order, which would split it.", "The remaining notes are on the crystal's structure and ground state.", "In its magnetic order, a distortion strains the crystal by up to 0.7% and shifts atoms by up to 0.02 Å, which is averaged out in the structure that is given.", "The ground state's band edges weren't searched for again with spin–orbit coupling, so its gap with that may be too wide."]}, "run_times": {"this_property": ["r²SCAN+U single point with electric field gradients (36 atoms, 90 k-points, spin-polarised): 1.7 min on 16 vCPUs (Intel Xeon).", "r²SCAN+U single point (36 atoms, 90 k-points, spin-polarised): 90 s on 16 vCPUs (Intel Xeon).", "Together these used 51 vCPU-minutes."]}}